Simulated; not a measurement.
{"step": "Al(N(CH3)2)3F* → Al(N(CH3)2)3* + F*", "face": "D0₂₃-ZrAl₃(110)", "about": "Part of a network of reactions for the thermal atomic layer deposition of ZrAl3 on itself. The slab was cut from the crystal at rev-vdW-DF2's lattice (a = 4.007, c = 17.296 Å), and is 8.6 Å thick, with its lowest 57% of atoms held and Al outermost. In rev-vdW-DF2 it had the lowest surface energy of 26 endings of 5 low-index faces that aren't polar, each in its smallest cell, at chemical potentials midway between those of the film's equilibria with its two neighbouring solids. In rev-vdW-DF2's tests of this slab with Cl, CO and an adatom, a finer k-mesh than the energies' moved an energy of adsorption by up to 0.03 eV (1.9%), a wider cell (where the site was the same) by 0.01 eV (0.7%), and more held layers by 0.05 eV (3.6%), where the percentages are of those energies' mean size. The film is taken to be this form of the crystal, though it may grow in another, or be amorphous.", "method": "Plane-wave PAW DFT in our DFT code. rev-vdW-DF2 made the structures and vibrations, from starts that learned potentials proposed, and r²SCAN+rVV10, optB88-vdW and RPBE are single points on those structures. optB88-vdW is close kin to rev-vdW-DF2, so their agreement shows little, and RPBE has no dispersion, so it binds large fragments too weakly. A star marks what is adsorbed. Each fragment is alone in its cell on a clean face, where a film that grows is crowded and rough. Energies are electronic, with no zero-point energy unless they say so. The slab is Al110Zr30, with its lowest 80 atoms held, in a cell of 2.45 nm² by 27.5 Å, with a dipole correction. Its k-mesh is 2×2 shifted for structures and 2×2 shifted for energies, which are extrapolated from a Gaussian smearing of 0.2 eV. Each energy had a search for lower electronic states. rev-vdW-DF2's also tested for a magnet, and the other methods have spin only where it found one. Wavenumbers are with the slab held still, so by the reduced mass the stretch of a bond to one of its atoms is too low, by up to about half where that atom is much the lighter. Reactants and products are each at their lowest found, and apart, from runs that aren't among those timed here. For a metal complex that any cycle doses, a whole silane, H2, O2, O3 and N2O, that is only among the forms in which it lands from the gas. Atoms count as bonded within 1.22 times the sum of their covalent radii plus 0.1 Å, and hollows of different stacking aren't told apart.", "search": "The learned potential PET-MAD began 18 scans and 40 guesses with the bonds half made, and refined the lowest, which it also tried at 24 other places. Another learned potential climbed from 32 copies of the lowest tops. DFT tried 4 of the lowest paths, and a lower one may exist. Moves between sites and conformers are taken to be faster than the step. One calculator jumped between all these structures, which is the likely cause of any warning on its trajectory's energy.", "known_errors": ["Against 15 barriers of small molecules on Ru, Rh, Ir and NiAl, derived from measurements (three are those of functionals that match molecular beams, one of them RPBE), the mean absolute error was 0.41 eV (46% of the mean size) in rev-vdW-DF2, 0.50 (55%) in r²SCAN+rVV10, 0.35 (39%) in optB88-vdW and 0.16 (18%) in RPBE. On average rev-vdW-DF2 put the 7 from the gas 0.56 eV (77%) too low, the 5 splittings on the surface 0.29 eV (31%) too low and the 3 recombinations 0.28 eV (22%) too high. In rev-vdW-DF2, 29 differences between them of over 0.2 eV (0.87 on average) were 58% off, and 86% had the right sign. So rev-vdW-DF2 missed our pass mark (0.2 eV and 25%, with differences under 50% off and 85% right in sign). RPBE met it. Trends between faces are barely tested. No measured case had a halogen, a precursor or a large ligand, or was on Mo or a silicide.", "In all 26 whole reactions that were checked against tabulated enthalpies (of metal halides, carbonyls and RuO₄), all four methods put the way from the gaseous precursor to the film too far uphill, by a mean 1.6 to 1.9 eV a molecule (47% to 57% of the mean size). Their spread doesn't show this error, and how it's shared among the steps is unknown.", "A random 162 steps were searched again on PET-MAD alone, about three times as hard and from another seed. In rev-vdW-DF2 its top was over 0.1 eV lower (about 14% of a typical barrier) in 24, and that much higher in 11. Only 10 of the lower ones were converged saddles that lead to the products, and those were at most 0.5 eV lower.", "As a test of the program alone, VASP made r²SCAN+rVV10 single points on the same structures for 1099 steps of smaller fragments without spin. Its barriers differed from our DFT code's by a mean 0.004 eV (0.6% of their mean size), and by at most 0.03."], "outcome": "The top is a saddle that was converged on DFT's forces, with a negative curvature along its mode. DFT relaxations from its two sides gave the structures before and after it. Those could stop at 0.05 eV/Å, so either may be a shelf and no true minimum.", "top_above_the_reactants_eV": {"rev-vdW-DF2": 0.54, "r²SCAN+rVV10": 0.58, "optB88-vdW": 0.56, "RPBE": 0.38, "range": "0.20 eV, 39% of their mean size (0.04 eV without RPBE)"}, "reaction_energy_eV": {"rev-vdW-DF2": -0.21, "r²SCAN+rVV10": -0.2, "optB88-vdW": -0.13, "RPBE": -0.36, "range": "0.23 eV, 102% of their mean size (0.08 eV without RPBE)", "signs": "agree"}, "rates": {"about": "By transition-state theory, at kT/h over the highest in free energy of the top and the two sides, with no tunnelling, diffusion or count of equivalent paths. Where two fragments meet, a constant is per site, and is to be multiplied by both coverages. The adsorbate's atoms vibrate harmonically on a rigid slab, with imaginary modes and those under 50 cm⁻¹ raised to that, which understates the entropy of what is loosely bound.", "°C": [200, 300, 400], "forward": {"rev-vdW-DF2_zero_point_change_to_the_top_eV": -0.08, "rev-vdW-DF2_prefactor_over_the_top_at_300_°C_per_s": "4.4e+13", "log10_rate_constant_per_s": {"rev-vdW-DF2": [8.7, 9.6, 10.2], "r²SCAN+rVV10": [8.2, 9.2, 10.0], "optB88-vdW": [8.5, 9.4, 10.1], "RPBE": [10.4, 11.0, 11.5], "range": [2.2, 1.8, 1.5], "range_without_RPBE": [0.5, 0.4, 0.2]}}, "backward": {"rev-vdW-DF2_zero_point_change_to_the_top_eV": 0.0, "rev-vdW-DF2_prefactor_over_the_top_at_300_°C_per_s": "7.0e+12", "log10_rate_constant_per_s": {"rev-vdW-DF2": [4.8, 6.3, 7.2], "r²SCAN+rVV10": [4.5, 6.0, 7.0], "optB88-vdW": [5.5, 6.8, 7.7], "RPBE": [5.0, 6.4, 7.4], "range": [1.0, 0.8, 0.7], "range_without_RPBE": [1.0, 0.8, 0.7]}}}, "in_rev-vdW-DF2": {"apart": {"Al(N(CH3)2)3F*": "Al to 1 Al; N to 1 Al (×3)", "Al(N(CH3)2)3*": "Al to 2 Al and 1 Zr; N to 1 Al (×2)", "F*": "F to 2 Al"}, "along_the_path": {"before": {"eV_against_the_top_on_the_structures_mesh": -0.03, "parting_Al1–F29_Å": 1.97, "bonded": "Al to 2 Al and 1 Zr; N to 1 Al (×2); F to 1 Al"}, "top": {"eV_against_the_top_on_the_structures_mesh": 0.0, "parting_Al1–F29_Å": 2.37, "bonded": "Al to 2 Al and 1 Zr; N to 1 Al (×2); F to 1 Al"}, "after": {"eV_against_the_top_on_the_structures_mesh": -0.13, "parting_Al1–F29_Å": 3.41, "bonded": "Al to 2 Al and 1 Zr; N to 1 Al (×2); F to 1 Al"}}, "at_the_top": {"bonds_to_the_slab_Å": {"Al1–Al(s)": [2.98, 3.03], "Al1–Zr(s)": [3.27], "N6–Al(s)": [1.97], "N24–Al(s)": [2.03], "F29–Al(s)": [1.73]}, "own_bonds_Å": {"Al1–N6": 2.16, "C2–N6": 1.49, "N6–C7": 1.48, "Al1–N15": 1.83, "C11–N15": 1.45, "N15–C16": 1.44, "Al1–N24": 2.02, "C20–N24": 1.49, "N24–C25": 1.48, "Al1–F29": 2.37}, "bader_charge_e": -1.65, "bader_charges_e": {"Al1": 1.84, "C2": 0.29, "N6": -1.46, "C7": 0.3, "C11": 0.37, "N15": -1.36, "C16": 0.36, "C20": 0.28, "N24": -1.48, "C25": 0.29, "F29": -0.94}, "work_function_eV": {"clean": 4.21, "with_it": 4.02}, "d_band_centre_of_the_bonded_atoms_when_clean_eV": 1.24, "largest_move_of_a_slab_atom_Å": 0.27, "wavenumbers_cm-1": "78i 51 63 68 80 93 120 124 153 157 176 189 194 220 231 232 241 250 258 260 281 295 305 320 352 364 392 438 468 493 503 521 591 870 881 969 1005 1012 1056 1067 1073 1076 1078 1087 1116 1128 1139 1165 1182 1199 1245 1377 1381 1390 1394 1404 1409 1413 1414 1418 1422 1429 1432 1444 1447 1448 1456 1462 1469 2808 2819 2824 2844 2868 2886 2890 2906 2929 2939 2953 2961 2962 2981 2985 2997 3012 3081", "structure_Å": "Al1 0.00 0.00 1.78; C2 1.29 2.52 2.72; H3 1.52 3.58 2.52; H4 1.25 2.35 3.81; H5 2.12 1.91 2.33; N6 0.00 2.14 2.08; C7 -1.03 2.92 2.80; H8 -1.12 2.60 3.85; H9 -0.77 4.00 2.80; H10 -2.02 2.82 2.32; C11 2.20 -1.19 3.31; H12 3.01 -0.66 3.85; H13 2.04 -2.16 3.84; H14 2.56 -1.43 2.30; N15 1.00 -0.39 3.26; C16 0.54 -0.04 4.58; H17 1.30 0.53 5.16; H18 -0.38 0.57 4.55; H19 0.30 -0.94 5.19; C20 -2.09 -1.89 2.76; H21 -1.89 -1.64 3.82; H22 -3.13 -2.24 2.67; H23 -1.41 -2.70 2.47; N24 -1.90 -0.69 1.91; C25 -2.88 0.31 2.38; H26 -2.88 1.20 1.74; H27 -3.90 -0.12 2.35; H28 -2.68 0.60 3.42; F29 0.39 -2.32 1.48; Zr(s) 0.25 0.04 -1.48; Al(s) 0.09 2.48 0.14; Al(s) -2.15 -1.05 -0.08; Al(s) 0.36 -2.64 -0.23"}}, "notes": ["Whatever has over nine atoms other than H is in a wider cell than the rest. Each energy is taken against its own cell's clean slab."], "run_times": ["a search for a fragment's poses with the learned potential PET-MAD (169 atoms): 1,620 s on 16 vCPUs (AMD EPYC).", "a search for a step's saddles with the learned potential PET-MAD (169 atoms): 2,801 s on 16 vCPUs (Intel Xeon).", "rev-vdW-DF2 search for a saddle and its ends in our DFT code, with the learned potential PET-MAD choosing the steps, 2 runs (169 atoms): 1,486 to 3,485 s each on 16 vCPUs (Intel Xeon).", "rev-vdW-DF2 relaxation of a slab in our DFT code (140 atoms): 65 s on 16 vCPUs (AMD EPYC).", "rev-vdW-DF2 single point on a slab in our DFT code, with a search for lower electronic states, 3 runs (140 to 169 atoms): 54 to 1,058 s each on 16 vCPUs (AMD EPYC, Intel Xeon).", "r²SCAN+rVV10 single point on a slab in our DFT code, with a search for lower electronic states, 2 runs (140 to 169 atoms): 281 to 318 s each on 16 vCPUs (AMD EPYC, Intel Xeon).", "optB88-vdW single point on a slab in our DFT code, with a search for lower electronic states, 2 runs (140 to 169 atoms): 87 to 143 s each on 16 vCPUs (Intel Xeon).", "RPBE single point on a slab in our DFT code, with a search for lower electronic states, 2 runs (140 to 169 atoms): 33 to 47 s each on 16 vCPUs (AMD EPYC).", "searches for saddles and their ends with a learned potential, and not DFT (169 atoms): 29 s on one shared H100.", "rev-vdW-DF2 force constants of an adsorbate by finite differences in our DFT code, 5 runs (169 atoms): 1,220 to 4,693 s each on 16 vCPUs (AMD EPYC, Intel Xeon)."]}